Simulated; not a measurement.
{"formula": "Rb2Mn(SO4)2·6H2O", "space_group": "P2_1/c", "property": "effective masses", "method": {"name": "r²SCAN+U without spin–orbit coupling or phonons, as the bare bands' conductivity masses, averaged over each edge's carriers at 300 K", "program": "The DFT code and BoltzTraP2 26.3.1"}, "notes": ["A carrier's mass is the harmonic mean over directions.", "The distance to the next band is the least at one k-point, among the states within 0.1 eV of the edge.", "A density-of-states mass is that of one band with both spins which would hold as many carriers.", "The moments are held in their order, which a real crystal may have lost at 300 K. Another order, even of nearly the same energy, can halve or double a heavy mass.", "Values are capped at 50 mₑ. A heavier mass is only rough, and the interpolation's noise can make it far too light.", "These masses can depend strongly on the U, and with the same U two codes differed by a quarter in one of our tests. Real carriers in such a crystal may hop as small polarons, which are left out.", "Coordinates of k are in the reciprocal axes of the conventional cell.", "The remaining notes are on the crystal's structure and ground state.", "In our tests on oxides of divalent Mn or Ni, the gap in r²SCAN with a U was mostly too narrow, by up to 1.8 eV.", "r²SCAN+U can choose the wrong magnetic order, or give one to a crystal that really has none."], "caution": "Some of these results are doubtful; see the notes after them.", "structure": {"cell": {"a": 6.265, "b": 12.537, "c": 9.226, "beta": 105.67}, "sites": [["Rb", "4e", 0.3472, 0.1507, 0.6337], ["Mn", "2a", 0, 0, 0], ["H", "4e", 0.0168, 0.6913, 0.6542], ["H", "4e", 0.0781, 0.6024, 0.7788], ["H", "4e", 0.0921, 0.1285, 0.2515], ["H", "4e", 0.3227, 0.0961, 0.2233], ["H", "4e", 0.3316, 0.6478, 0.5242], ["H", "4e", 0.349, 0.5649, 0.4015], ["S", "4e", 0.272, 0.6363, 0.0948], ["O", "4e", 0.0172, 0.1177, 0.823], ["O", "4e", 0.0594, 0.6745, 0.1192], ["O", "4e", 0.1683, 0.1157, 0.1735], ["O", "4e", 0.2298, 0.572, 0.9559], ["O", "4e", 0.3086, 0.572, 0.4966], ["O", "4e", 0.3918, 0.5689, 0.224], ["O", "4e", 0.4148, 0.7291, 0.0852]], "relaxed_in": "r²SCAN+U (U = 1.7 eV on Mn)", "starting_structure": "a measured one from the Crystallography Open Database"}, "values": {"electron_mass_mₑ": 0.52, "electron_masses_by_direction_mₑ": {"at 2° from the normal to the ab plane": 0.51, "at 2° from a": 0.52, "along b": 0.53}, "electron_density_of_states_mass_mₑ": 0.33, "effective_density_of_conduction_states_at_300_K_per_cm3": 4.7e+18, "conduction_bottom_at": "Γ", "distance_to_the_next_conduction_band_of_its_spin_eV": 0.84, "distance_to_the_conduction_bottom_of_the_other_spin_eV": 0.13, "hole_mass_mₑ": "over 50", "hole_masses_by_direction_mₑ": {"at 9° from a": 31, "at 9° from the normal to the ab plane": "over 50", "along b": "over 50"}, "hole_density_of_states_mass_mₑ": 11, "effective_density_of_valence_states_at_300_K_per_cm3": 9.8e+20, "valence_top_at": "zone-boundary point k = (0.5, 0, 0)", "distance_to_the_next_valence_band_of_its_spin_eV": 0.0, "distance_to_the_valence_top_of_the_other_spin_eV": 1.48}, "ground_state": {"method": "r²SCAN+U", "program": "dft", "energy_above_hull_meV_per_atom": 0, "magnetic_order": "ferromagnetic", "kind_of_order_is_decided_in_this_method": false}, "notes_on_the_results": {"notes": ["Holes, whose edge lies at the zone-boundary point k = (0.5, 0, 0): 31.3 mₑ at 9° from a, 90 at 9° from the normal to the ab plane and 260 along b, with a harmonic mean of 64. Their density-of-states mass, that of one band with both spins which would hold as many carriers as all their valleys do, is 11.5 mₑ. At the edge's own wavevector, the next band of its spin lies 0.01 eV lower. Among the states within 0.1 eV of the edge, that vertical distance falls to zero. The other spin's edge lies about 1.48 eV lower.", "The remaining notes are on the crystal's structure and ground state.", "The magnetic order is undecided, since the lowest states are too close to rank with confidence.", "The gap depends on the order: in r²SCAN+U and on the same k-points, another state, with opposed spins and no net moment, has a gap that is 0.07 eV wider."], "on_the_method": {"known_error": "We have no test on magnets or on bands as narrow as its holes', whose masses depend strongly on the functional and the U, and whose real carriers often hop as small polarons."}}, "run_times": {"this_property": ["r²SCAN+U single point with band energies, 6 runs (62 atoms, 63 k-points, spin-polarised): from 50 s (bands at 32 k-points) to 3.8 min (bands at 320 k-points) on 16 vCPUs (AMD EPYC), summing to 13 min.", "BoltzTraP2, band interpolation and Boltzmann transport (62 atoms, 7 bands, 330 irreducible k-points): 12 s on 4 vCPUs (AMD EPYC).", "Together these used 3.6 vCPU-hours."]}}